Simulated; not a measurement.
{"formula": "Sr3Lu2O6", "space_group": "I4/mmm", "property": "band gap under pressure", "method": {"name": "r²SCAN, from cells of slightly less and more volume with the shape and atoms relaxed, at 0 K", "program": "dft", "known_error": "In our tests of r²SCAN on nine mostly stiff crystals without moments, the gap's dE/d ln V was on average 1.0 eV from the measured one and its dE/dP 7 meV per GPa, though a soft crystal's error per GPa can be many times that."}, "notes": ["The remaining notes are on the crystal's structure and ground state.", "The gap in r²SCAN is typically 20 to 30% too narrow, by our tests."], "caution": "Some of these results are doubtful; see the notes after them.", "values": {"gap_slope_with_pressure_meV_per_GPa": 28.2, "gap_slope_with_log_volume_eV": -2.88, "least_direct_gap_slope_with_log_volume_eV": -2.9, "hydrostatic_bulk_modulus_GPa": 102}, "structure": {"cell": {"a": 4.215, "c": 20.238}, "sites": [["Sr", "2a", 0, 0, 0], ["Sr", "4e", 0, 0, 0.1819], ["Lu", "4e", 0, 0, 0.3996], ["O", "4e", 0, 0, 0.2982], ["O", "8g", 0, 0.5, 0.0806]], "relaxed_in": "r²SCAN", "starting_structure": "a guess, made by putting other elements into a structure that a learned potential had relaxed, and scaling its cell"}, "ground_state": {"method": "r²SCAN", "program": "dft", "energy_above_hull_meV_per_atom": 125, "band_gap_eV": 3.13, "magnetic_order": "none"}, "notes_on_the_results": {"notes": ["With 2% less and more volume (steps of 0.02 in ln V), and the shape and atoms relaxed, the pressure changes by +2.14 and −1.96 GPa, which is a bulk modulus of 102 GPa. Each 1% of volume changes a by 0.29% and c by 0.41%.", "The r²SCAN gap changes by +57 meV when squeezed and by −58 meV when stretched, so dE/d ln V is −2.88 eV and dE/dP is 28.2 meV per GPa.", "The least direct gap changes by +57 meV when squeezed and by −59 meV when stretched, so its dE/d ln V is −2.90 eV and its dE/dP is 28.4 meV per GPa.", "Its elastic constants didn't settle whether the structure is mechanically stable, and these results are for it with its symmetry kept."]}, "run_times": {"this_property": ["r²SCAN relaxation in a fixed cell, 5 runs (11 atoms, 243 k-points): from 6 s (1 step) to 11 s (5 steps) on 16 vCPUs (AMD EPYC), summing to 39 s.", "r²SCAN single point with band energies, 3 runs (11 atoms, 64 k-points, bands at 27 k-points): 5 to 9 s each on 4 vCPUs (AMD EPYC), summing to 23 s.", "Together these used 12 vCPU-minutes."]}}